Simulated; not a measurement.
{"formula": "Y6GeSe2S3", "space_group": "C2/m", "property": "band gap", "method": {"name": "HSE06, without phonons or spin–orbit coupling", "program": "dft", "known_error": "In our tests HSE06 closed several narrow gaps, of up to 0.3 eV, and an optical one of 0.75 eV. A zero can also be false where the real crystal has a lower symmetry."}, "notes": ["The calculation keeps the crystal's symmetry, so it could miss a gap that needs orbitals or charges to order, or atoms to pair."], "values": {"band_gap_eV": 0.0}, "structure": {"cell": {"a": 6.962, "b": 12.047, "c": 6.928, "beta": 109.51}, "sites": [["Y", "4i", 0.2357, 0, 0.7396], ["Y", "8j", 0.2479, 0.1615, 0.2601], ["Ge", "2a", 0, 0, 0], ["Se", "4g", 0, 0.3336, 0], ["S", "2d", 0, 0.5, 0.5], ["S", "4h", 0, 0.1698, 0.5]], "relaxed_in": "r²SCAN", "starting_structure": "a calculated one from the Alexandria database"}, "ground_state": {"method": "r²SCAN", "program": "dft", "energy_above_hull_meV_per_atom": 8, "band_gap_eV": 0.0, "magnetic_order": "none"}, "run_times": {"this_property": ["HSE06 single point with band energies (12 atoms, 4×4×4 k-mesh, bands at 8 k-points): 39 s on 16 vCPUs (AMD EPYC)."]}}